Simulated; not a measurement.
{"formula": "Cs2PaOCl5", "space_group": "I4mm", "property": "refractive index and optical absorption", "method": {"name": "r²SCAN+rVV10 by independent particles, moved to HSE06's gap, without excitons, local fields, phonons or spin–orbit coupling", "program": "dft", "known_error": "In our tests on 54 crystals with direct gaps over 1.2 eV, it missed the refractive index measured below the gap by 3% on average, while Abbe numbers were about a quarter too high, and absorption near the edge was often only half the measured."}, "notes": ["If p, d or f levels of Pa form a band edge, spin–orbit coupling mixes them, which can brighten a weak or forbidden transition, though not one that parity forbids. r²SCAN+rVV10 misplaces the f levels of Pa, so the transitions from or to them are unreliable.", "The onsets share the error of HSE06's gap. In our three tests on gaps that end in an empty f level, HSE06 without spin–orbit coupling lay 0 to 1.1 eV above the measured optical gap.", "Coordinates of k are in the reciprocal axes of the conventional cell.", "The remaining notes are on the crystal's structure and ground state.", "Few compounds of Pa have been made, so a missing competing phase is likelier than usual.", "Where empty 5f levels set the gap, that in r²SCAN+rVV10 can be far narrower than a hybrid functional's, and we haven't tested it against measurement.", "With spin–orbit coupling a gap in r²SCAN+rVV10 is usually too narrow, so it needn't be nearer the real one than the gap without."], "caution": "Some of these results are doubtful; see the notes after them.", "structure": {"cell": {"a": 7.424, "c": 10.207}, "sites": [["Cs", "4b", 0, 0.5, 0], ["Pa", "2a", 0, 0, 0.237], ["O", "2a", 0, 0, 0.0567], ["Cl", "2a", 0, 0, 0.4943], ["Cl", "8c", 0.2528, 0.2528, 0.2513]], "relaxed_in": "r²SCAN+rVV10", "starting_structure": "a calculated one from the Alexandria database"}, "values": {"refractive_index_at_long_wavelengths": 1.7, "electronic_permittivity": 2.89, "refractive_index_at_589_nm": 1.72, "refractive_index_at_589_nm_by_polarisation": {"across c": 1.72, "along c": 1.73}, "birefringence_at_long_wavelengths": 0.013, "birefringence_at_589_nm": 0.011, "abbe_number": 43, "onset_of_direct_absorption_at_1_per_μm_eV": 5.48, "onset_above_band_gap_eV": 0.23, "onset_of_direct_absorption_at_10_per_μm_eV": 5.74, "direct_absorption_at_589_nm_per_μm": 0, "efficiency_of_an_ideal_solar_cell_0.5_μm_thick_by_direct_absorption_percent": 0.0}, "ground_state": {"method": "r²SCAN+rVV10", "program": "dft", "energy_above_hull_meV_per_atom": 11, "magnetic_order": "none"}, "notes_on_the_results": {"notes": ["Every transition is moved up by 1.61 eV, which makes the least direct gap 5.27 eV, as in HSE06. That is also its band gap, to within 0.02 eV.", "The transition across r²SCAN+rVV10's least direct gap, at a point near k = (0.18, 0.18, 1), is forbidden or nearly so: its Kane energy 2|p|²/m is under 0.01 eV. No transition at that point up to 3.0 eV higher has a mean Kane energy of 1 eV.", "The polarisations' onsets lie close together: their spread, from where one reaches 1 per μm to where all do, is 0.04 eV.", "Up to 12 eV, the mean ε₂, smoothed by 0.1 eV, has 6 peaks, of which the lowest in energy and the most prominent are 1.6 at 6.0 eV, 2.1 at 8.1 eV, 1.9 at 9.3 eV and 4.2 at 10.4 eV.", "Spin–orbit coupling, which is left out, narrows the least direct gap by 0.30 eV, and may move the onsets by as much."]}, "run_times": {"this_property": ["HSE06 single point with band energies (9 atoms, 16 k-points, bands at 3 k-points): 17 s on 16 vCPUs (AMD EPYC).", "r²SCAN+rVV10 single point with independent-particle optics (9 atoms, 75 k-points, 98 bands, k·p interpolation between the k-points): 64 s on 4 vCPUs (Intel Xeon).", "r²SCAN+rVV10 single point with independent-particle optics (9 atoms, 75 k-points, 1 k-point for the optics, 36 empty bands): 49 s on 4 vCPUs (Intel Xeon).", "Together these used 12 vCPU-minutes."]}}